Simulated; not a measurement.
{"formula": "Li3Bi2PuSe6", "space_group": "C2/m", "property": "band gap", "method": {"name": "HSE06, without phonons or spin–orbit coupling", "program": "dft", "known_error": "We have no test on such magnets, and in our tests on four magnetic dioxides of actinides HSE06 missed the measured gap by 0.3 eV on average."}, "notes": ["Whether the gap is direct is judged in the zone of the magnetic cell, which is twice as large as the crystal's primitive cell and folds its bands.", "Spin–orbit coupling, which is left out, may narrow this gap.", "In our tests on 266 insulators with bismuth, it took 0.45 eV off the gap in the median, and up to 1.7.", "HSE06 with spin–orbit coupling isn't set up here for magnets.", "The remaining notes are on the crystal's structure and ground state.", "A partly filled 5f shell has several states in r²SCAN, and a calculation can end in one that is up to 0.1 eV per atom above the lowest, with another gap and another ranking of the magnetic orders.", "r²SCAN puts the filled 5f levels of plutonium too high and the empty ones too low, so the real gap may be much wider than r²SCAN's.", "The ground state's band edges weren't searched for again with spin–orbit coupling, so its gap with that may be too wide. The ground state's two gaps alone don't show whether spin–orbit coupling has inverted the bands.", "r²SCAN can choose the wrong magnetic order, or give one to a crystal that really has none."], "caution": "The crystal's structure or ground state is in some doubt; see the notes after the results.", "structure": {"cell": {"a": 7.165, "b": 12.428, "c": 6.999, "beta": 109.74}, "sites": [["Li", "2a", 0, 0, 0], ["Li", "4g", 0, 0.3198, 0], ["Bi", "4h", 0, 0.1651, 0.5], ["Pu", "2d", 0, 0.5, 0.5], ["Se", "4i", 0.2531, 0, 0.7601], ["Se", "8j", 0.2474, 0.1664, 0.2396]], "relaxed_in": "r²SCAN", "starting_structure": "a calculated one from the Alexandria database"}, "values": {"band_gap_eV": 2.18, "gap_type": "indirect", "least_direct_gap_eV": 2.21, "band_gap_with_spin_orbit_eV": null}, "ground_state": {"method": "r²SCAN", "program": "dft", "energy_above_hull_meV_per_atom": 0, "band_gap_eV": 1.02, "band_gap_with_spin_orbit_eV": 0.73, "magnetic_order": "antiferromagnetic"}, "notes_on_the_results": {"notes": ["The remaining notes are on the crystal's structure and ground state.", "The ground state's moments on plutonium are the spins alone, without the orbital moments that spin–orbit coupling brings. The real moments on plutonium, and their order, may be quite different, or they may vanish.", "In its magnetic order, a distortion shifts atoms by up to 0.01 Å, which is averaged out in the structure that is given."]}, "run_times": {"this_property": ["HSE06 single point with band energies, 2 runs (24 atoms, 12 k-points, bands at 7 k-points, spin-polarised): 44 to 45 min each on 16 vCPUs (Intel Xeon).", "PBEsol+U single point, with its SCF unconverged (24 atoms, 6 k-points, spin-polarised): 2.3 min on 4 vCPUs (Intel Xeon).", "PBEsol+U single point, 2 runs (24 atoms, 6 k-points, spin-polarised): 38 s to 7.2 min each on 4 vCPUs (Intel Xeon).", "PBEsol+U search for the lowest filling of the orbitals (24 atoms, 6 k-points, spin-polarised, light settings): 15 min on 4 vCPUs (Intel Xeon).", "Together these used 26 vCPU-hours."]}}